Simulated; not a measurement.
{"formula": "YSc2Ga", "space_group": "Cmcm", "property": "orbital make-up of the electronic states", "method": {"name": "r²SCAN, with Löwdin's projections of the states", "program": "our DFT code", "known_error": "In our tests on 61 crystals, our DFT code and VASP agreed within 0.05 eV on a centre and 1 point on a share nine times in ten, but another choice of orbitals often changes a share by 10 to 60% of itself, and typically moves a centre by 0.1 eV, or by 0.3 for an early metal's d and 0.7 for a metal's p."}, "notes": ["Our DFT code projects the states on free atoms' orbitals, made orthogonal by Löwdin's method, and our own script averages over energy, so counts and shares are approximate.", "A shell's centre is the mean energy of the middle 80% of its filled states, over all its element's atoms, and its marks are the means around their 10% and 90% points. Its count includes its share of the bonds, so a formally empty shell has one too.", "Energies are from the Fermi level, and states are counted down to −17 eV. A shell may have gaps between its marks, so its centre is a mean and needn't be a level. Weight in a distant band can pull a mark far out, and the centre too.", "Densities of states are of both spins, and are converged to about 5%, except beside narrow peaks and in dips. Those at the Fermi level are averaged over about 0.1 eV, so beside a steep edge they take in its tail.", "The rest of the states lies in shells that aren't named, such as most elements' outer s, or in no orbital, as between the atoms. Most metals' empty p shells aren't projected on, so their neighbours' counts and shares take in part of that weight.", "The d shells of Y and Sc are wide enough to take in part of the neighbours' states, so their weight in the filled states and at the Fermi level can be too high.", "The remaining notes are on the crystal's structure and ground state.", "r²SCAN can give a metal moments that are too large, or that the real one lacks, and can choose the wrong order."], "caution": "The crystal's structure or ground state is in some doubt; see the notes after the results.", "values": {"filled_shells": {"Y 4d": {"electrons_per_atom": 2.2, "centre_eV": -1.21, "lower_mark_eV": -3.7, "upper_mark_eV": -0.3}, "Sc 3d": {"electrons_per_atom": 1.7, "centre_eV": -1.06, "lower_mark_eV": -3.3, "upper_mark_eV": -0.2}, "Ga 4s": {"electrons_per_atom": 1.3, "centre_eV": -6.33, "lower_mark_eV": -7.2, "upper_mark_eV": -3.9}, "Ga 4p": {"electrons_per_atom": 2.7, "centre_eV": -1.78, "lower_mark_eV": -3.5, "upper_mark_eV": -0.6}}, "states_at_the_fermi_level_per_eV_per_atom": 0.75, "mean_states_per_eV_per_atom_in_ranges_from_the_fermi_level": {"−1.5 to 0 eV": 0.98, "−0.3 to 0 eV": 0.76, "0 to 0.3 eV": 0.82, "0 to 1.5 eV": 1.17}, "shares_at_the_fermi_level_percent": {"Sc 3d": 59, "Y 4d": 23, "Ga 4p": 10, "the rest": 8}, "states_at_the_fermi_level_per_eV_per_atom_of_its_element": {"Y 4d": 0.69, "Sc 3d": 0.87, "Ga 4s": 0.013, "Ga 4p": 0.3}}, "structure": {"cell": {"a": 3.648, "b": 11.711, "c": 9.082}, "sites": [["Y", "4c", 0, 0.0527, 0.25], ["Sc", "8f", 0, 0.3591, 0.0455], ["Ga", "4c", 0, 0.757, 0.25]], "relaxed_in": "r²SCAN", "starting_structure": "a calculated one from the Alexandria database"}, "ground_state": {"method": "r²SCAN", "program": "our DFT code", "energy_above_hull_meV_per_atom": 59, "magnetic_order": "ferromagnetic"}, "notes_on_the_results": {"notes": ["Within 1.5 eV of the Fermi level the density of states, per eV and atom and averaged over about 0.1 eV, is highest (1.53) at +0.80 eV. Within 1.5 eV of the Fermi level it is lowest (0.62) at the lower end of that range.", "The remaining notes are on the crystal's structure and ground state.", "The crystal's relaxation moved far from the starting structure."]}, "run_times": {"this_property": ["Our DFT code, r²SCAN single point with density of states (8 atoms, 400 k-points, 2,888-point k-mesh for the density of states, spin-polarised): 46 s on 16 vCPUs (AMD EPYC)."]}}